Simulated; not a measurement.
{"formula": "CdAs", "space_group": "Pbca", "property": "dielectric response", "method": {"name": "r²SCAN perturbation theory, at 0 K", "program": "dft", "known_error": "In our tests against measurements, in r²SCAN, electronic permittivities of main-group and closed-shell compounds were typically 4% too high (65 crystals), and static ones from 20 to 40 were 16% off (20, mostly measured at room temperature)."}, "notes": ["In our tests on crystals that have gaps under 1.5 eV and no Pb or Bi, the electronic permittivity was up to 40% off.", "The indices and the reflectance, at normal incidence, hold well below the gap and above the vibrations, and the polarisability is by Clausius and Mossotti's relation. A single permittivity is a mean over directions, and the single index and the reflectance follow from the mean electronic permittivity. The principal indices are listed lowest first, and the birefringence is their spread.", "Tensors have x along a and y in the plane of a and b, and a Born tensor is that of the atom at its site's listed position, with a row for each direction of the field.", "The listed frequencies are harmonic, at Γ and transverse, with each degenerate set given once. Stability away from Γ wasn't calculated."], "caution": "Some of these results are doubtful; see the notes after them.", "values": {"static_permittivity": 28.3, "electronic_permittivity": 17.8, "ionic_permittivity": 10.4, "refractive_index": 4.22, "principal_refractive_indices": [4.154, 4.226, 4.291], "birefringence": 0.137, "reflectance_below_the_gap": 0.381, "electronic_polarisability_Å3_per_formula_unit": 9.71, "static_permittivity_tensor": [[28.3, 0, 0], [0, 29.6, 0], [0, 0, 27.0]], "electronic_permittivity_tensor": [[18.4, 0, 0], [0, 17.9, 0], [0, 0, 17.3]], "born_charges_e": [{"site": "Cd", "mean": 2.37, "tensor": [[2.35, -0.27, -0.36], [-0.16, 2.41, -0.22], [-0.21, -0.45, 2.36]]}, {"site": "As", "mean": -2.37, "tensor": [[-2.35, 0.19, -0.57], [0.46, -2.41, -0.37], [-0.53, -0.9, -2.36]]}], "infrared_active_frequencies_cm-1": [35, 51, 53, 64, 66, 71, 112, 120, 122, 151, 154, 171, 176, 183, 188], "permittivity_that_each_adds": [2.52, 0.37, 0.27, 0.92, 0.01, 1.15, 0.14, 1.33, 0.76, 0.6, 0.24, 0.01, 0.59, 0.55, 1.0], "other_optical_frequencies_cm-1": [35, 50, 52, 56, 58, 64, 67, 71, 72, 75, 77, 89, 93, 106, 117, 128, 165, 172, 176, 179, 183, 187, 198, 201, 206, 209, 242, 242, 242, 242], "highest_polar_longitudinal_frequency_cm-1": 205}, "structure": {"cell": {"a": 6.038, "b": 7.852, "c": 8.086}, "sites": [["Cd", "8c", 0.0456, 0.1301, 0.1383], ["As", "8c", 0.1331, 0.5648, 0.9047]], "relaxed_in": "r²SCAN", "starting_structure": "a calculated one from the Materials Project"}, "ground_state": {"method": "r²SCAN", "program": "dft", "energy_above_hull_meV_per_atom": 11, "magnetic_order": "none"}, "notes_on_the_results": {"notes": ["The k-mesh may be coarse for the vibrations. It wasn't refined further, since a small error in their forces would change the static permittivity by under 4%.", "The least direct gap is only 0.60 eV in r²SCAN, whose gaps are usually too narrow, so the electronic permittivity and the figures that grow with it may be too large. In our tests r²SCAN's ε∞ was 7% above measurement in GaAs, but 29% in Cu₂O, whose band edge has d states.", "Of the 10.4 that the ions add to the mean permittivity, 2.52 comes from the vibration at 35 cm⁻¹ (kinetic energy 88% Cd and 12% As), 1.33 from that at 120 cm⁻¹ (69% Cd and 31% As) and 1.15 from that at 71 cm⁻¹ (66% As and 34% Cd). The polar vibrations' mean frequency, weighted by what each adds and taken over inverse squares, is 59 cm⁻¹.", "The lowest optical vibration's kinetic energy is 88% Cd and 12% As, and the highest one's 99% As.", "The structure's symmetry forbids piezoelectricity.", "The remaining notes are on the crystal's structure and ground state.", "In r²SCAN, a gap as narrow as this crystal's is often half the real one, or less."]}, "run_times": {"this_property": ["r²SCAN DFPT Γ-point phonons, permittivity and Born charges with their ground state (16 atoms, 96 k-points, 448-point k-mesh for the density and further k-points of its own for the field's response): 7.2 min on 16 vCPUs (Intel Xeon)."]}}